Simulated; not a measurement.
{"formula": "Ca2TlN", "space_group": "Cmcm", "property": "relaxed structure and formation energy", "method": {"name": "r²SCAN", "program": "our DFT code", "known_error": "On compounds other than oxides and halides in our tests, it missed measured formation enthalpies by 0.06 eV per atom and volumes by 1.6% on average. Its competing phases and elements may have used any of our builds. Put on one zero, their energies agreed within 0.13 meV per atom in nine of ten, but about one magnetic run in fifty ended in another state."}, "notes": ["A learned potential took the relaxation's first steps, and DFT finished it. No distortion of lower symmetry was looked for, except any that an order of spins or orbitals brings, so the crystal may be unstable against one.", "The values with spin–orbit coupling rest on a further run, with no atom moved. All the others leave it out. In our tests on six compounds, our DFT code and VASP differed by 0.01 eV per atom on average in the coupling's effect on the formation energy.", "The hull is built from a list of measured and predicted phases of these elements, in the same method. Most of those were relaxed by a learned potential and then loosely by DFT, which in a few left the potential's cell as it was.", "Without spin–orbit coupling, which lowers free atoms of Tl, Pb, Bi and Po, the cohesive energy is too high.", "The states at the Fermi level are averaged over about 0.1 eV.", "A label such as Ca1 counts that element's sites, in the structure's order.", "The formation energy is relative to fcc Ca, hcp Tl and N₂ molecules.", "Our list of phases has no other structure of this formula, so none was compared."], "values": {"formation_energy_eV_per_atom": -0.797, "energy_above_hull_meV_per_atom": 0, "cohesive_energy_eV_per_atom": 3.56, "band_gap_eV": 0.0, "states_at_fermi_level_per_eV_per_atom": 0.3, "unenhanced_sommerfeld_coefficient_mJ_per_K2_per_mol_of_atoms": 0.7, "density_g_per_cm3": 5.59, "volume_Å3_per_atom": 22.17, "magnetic_order": "none", "formation_energy_with_spin_orbit_eV_per_atom": -0.825, "band_gap_with_spin_orbit_eV": 0.0, "states_at_fermi_level_with_spin_orbit_per_eV_per_atom": 0.28, "dimensions_of_bonding": 3, "is_polar": false, "nearest_neighbours_Å": {"Ca–N": 2.36, "Tl–Tl": 3.04}, "neighbours": {"Ca1": "2 N at 2.36 Å (96° apart), 7 Ca (1 at 3.22, 2 at 3.50 and 4 at 3.64 Å) and 6 Tl (4 at 3.44 and 2 at 3.76 Å)", "Ca2": "4 N (2 at 2.40 and 2 at 2.53 Å), 7 Ca (1 at 3.22, 4 at 3.30 and 2 at 3.50 Å) and 1 Tl at 3.58 Å", "Tl": "4 Tl (2 at 3.04 and 2 at 3.50 Å, the nearest two 111° apart) and 7 Ca (4 at 3.44, 1 at 3.58 and 2 at 3.76 Å)", "N": "6 Ca (2 at 2.36, 2 at 2.40 and 2 at 2.53 Å) [NCa₆ octahedron, angles 84 to 96°]"}, "lowest_mixture_of_other_formulas": [{"formula": "Ca2Tl2N", "space_group": "P-3m1", "share_of_atoms": 0.446, "formation_energy_eV_per_atom": -0.67, "structure_is_from": "Alexandria"}, {"formula": "TlCa7N4", "space_group": "Pbam", "share_of_atoms": 0.429, "formation_energy_eV_per_atom": -0.9, "structure_is_from": "Alexandria"}, {"formula": "Ca4Tl2N", "space_group": "I4_1/amd", "share_of_atoms": 0.125, "formation_energy_eV_per_atom": -0.744, "structure_is_by_analogy": true}], "energy_above_that_mixture_meV_per_atom": -19}, "structure": {"cell": {"a": 3.502, "b": 20.268, "c": 4.997}, "sites": [["Ca", "4c", 0, 0.1217, 0.25], ["Ca", "4c", 0, 0.2808, 0.25], ["Tl", "4c", 0, 0.4573, 0.25], ["N", "4c", 0, 0.6995, 0.25]], "relaxed_in": "r²SCAN", "before_relaxation": {"source": "a calculated one, made by putting other elements into a structure from the Materials Project or the Crystallography Open Database and relaxing it with the learned potential PET-OMat", "space_group": "Cmcm", "cell": {"a": 3.531, "b": 20.581, "c": 5.07}, "sites": [["Ca", "4c", 0, 0.1239, 0.25], ["Ca", "4c", 0, 0.2808, 0.25], ["Tl", "4c", 0, 0.4572, 0.25], ["N", "4c", 0, 0.7004, 0.25]]}}, "notes_on_the_results": {"notes": ["Through its 2 N, Ca1 shares an edge with 1 Ca, and corners with 8 Ca (Ca–N–Ca 96 to 179°). Through its 4 N, Ca2 shares edges with 5 Ca, and corners with 10 Ca (Ca–N–Ca 94 to 179°). That count leaves out Tl.", "The relaxed crystal is itself among the listed phases, one built by analogy with a form of Ca₂InN.", "No moments survive from a start with parallel spins.", "Its electrons could fill whole bands, but these overlap the next by at least 0.78 eV."]}, "run_times": {"relaxation_and_ground_state": ["Our DFT code, r²SCAN single point, 4 runs (8 atoms): from 15 s (60 k-points, spin-polarised) to 29 s (560 k-points) on 4 vCPUs (Intel Xeon), summing to 88 s.", "Our DFT code, r²SCAN relaxation, 2 runs (8 atoms): 12 s (560 k-points, 4 steps) and 15 s (288 k-points, 5 steps) on 16 vCPUs (Intel Xeon).", "Our DFT code, r²SCAN single point with band energies (8 atoms, 336 k-points, bands at 239 k-points): 13 s on 16 vCPUs (Intel Xeon).", "Our DFT code, r²SCAN single point with density of states (8 atoms, 120 k-points, 960-point k-mesh for the density of states): 10 s on 16 vCPUs (Intel Xeon).", "Our DFT code, r²SCAN+SOC single point with density of states (8 atoms, 120 k-points, 960-point k-mesh for the density of states): 43 s on 16 vCPUs (Intel Xeon).", "Together these used 31 vCPU-minutes."]}}